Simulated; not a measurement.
{"formula": "AgMg2InSe4", "space_group": "Cm", "property": "band gap", "method": {"name": "HSE06, without phonons or spin–orbit coupling, but for the values that name the coupling", "program": "dft", "known_error": "In our tests on 80 compounds of Cu or Ag, HSE06 missed the measured gap by 0.35 eV on average, and was usually too narrow."}, "notes": ["Coordinates of k are in the reciprocal axes of the conventional cell."], "structure": {"cell": {"a": 15.444, "b": 4.238, "c": 7.34, "beta": 117.11}, "sites": [["Ag", "2a", 0, 0, 0], ["Mg", "2a", 0.2277, 0, 0.5757], ["Mg", "2a", 0.7388, 0, 0.0929], ["In", "2a", 0.4761, 0, 0.52], ["Se", "2a", 0.1876, 0, 0.2022], ["Se", "2a", 0.413, 0, 0.7843], ["Se", "2a", 0.6687, 0, 0.6945], ["Se", "2a", 0.9296, 0, 0.2799]], "relaxed_in": "r²SCAN+rVV10", "starting_structure": "a calculated one, made by putting other elements into a structure from the Materials Project or the Crystallography Open Database and relaxing it with the learned potential PET-OMat"}, "values": {"band_gap_eV": 1.16, "gap_type": "direct", "valence_top_at": "Γ", "conduction_bottom_at": "Γ", "least_direct_gap_eV": 1.16, "band_gap_with_spin_orbit_eV": 1.16}, "ground_state": {"method": "r²SCAN+rVV10", "program": "dft", "energy_above_hull_meV_per_atom": 36, "band_gap_eV": 0.59, "magnetic_order": "none"}, "notes_on_the_results": {"notes": ["The valence bands are as high at the zone-boundary point k = (1, 0, 0), to within 0.01 eV.", "Spin–orbit coupling doesn't change the gap in r²SCAN on this structure, and so is taken not to change HSE06's."]}, "run_times": {"this_property": ["HSE06 single point with band energies (8 atoms, 80 k-points, bands at 3 k-points): 34 s on 16 vCPUs (AMD EPYC).", "r²SCAN single point, 2 runs (8 atoms): 10 s (48 k-points) and 22 s (200 k-points) on 4 vCPUs (AMD EPYC).", "r²SCAN single point with band energies (8 atoms, 120 k-points, bands at 146 k-points): 12 s on 16 vCPUs (AMD EPYC).", "r²SCAN single point with band energies (8 atoms, 120 k-points, bands at 21 k-points): 20 s on 4 vCPUs (AMD EPYC).", "r²SCAN+SOC single point with band energies (8 atoms, 64 k-points, with a search for the band edges over many further k-points): 33 s on 16 vCPUs (AMD EPYC).", "Together these used 25 vCPU-minutes.", "Of these, the runs added for a study of the band edges with spin–orbit coupling (methods run: r²SCAN, r²SCAN+SOC) used 15 vCPU-minutes.", "A calculation may also rest on runs that weren't added for it."]}}